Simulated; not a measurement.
{"formula": "MgPd3Au", "space_group": "C2/c", "property": "relaxed structure and formation energy", "method": {"name": "r²SCAN", "program": "dft", "known_error": "On alloys and other crystals with few anions or none in our tests, it missed measured formation enthalpies by 0.05 eV per atom and volumes by 1.5% on average. Its competing phases and elements may have used any of our builds. Put on one zero, their energies agreed within 0.13 meV per atom in nine of ten, but about one magnetic run in fifty ended in another state."}, "notes": ["A learned potential took the relaxation's first steps, and DFT finished it. No distortion of lower symmetry was looked for, except any that an order of spins or orbitals brings, so the crystal may be unstable against one.", "The values with spin–orbit coupling rest on a further run, with no atom moved. All the others leave it out.", "The hull is built from a list of measured and predicted phases of these elements, in the same method. Most of those were relaxed by a learned potential and then loosely by DFT, which in a few left the potential's cell as it was.", "In our tests the cohesive energies of 22 transition metals missed by 0.4 eV per atom on average, and a compound carries its elements' errors in proportion.", "The states at the Fermi level are averaged over about 0.1 eV.", "A label such as Pd1 counts that element's sites, in the structure's order.", "The formation energy is relative to hcp Mg, fcc Pd (ferromagnetic in r²SCAN, unlike the real metal; the moments lower that metal by about 10 meV per Pd atom) and fcc Au.", "Our list of phases has no other structure of this formula, so none was compared."], "structure": {"cell": {"a": 4.806, "b": 14.185, "c": 4.815, "beta": 107.31}, "sites": [["Mg", "4e", 0, 0.1481, 0.25], ["Pd", "4e", 0, 0.5495, 0.25], ["Pd", "4e", 0, 0.7482, 0.25], ["Pd", "4e", 0, 0.9479, 0.25], ["Au", "4e", 0, 0.3507, 0.25]], "relaxed_in": "r²SCAN", "before_relaxation": {"source": "a calculated one from the Alexandria database", "space_group": "C2/c", "cell": {"a": 4.855, "b": 14.334, "c": 4.844, "beta": 106.96}, "sites": [["Mg", "4e", 0, 0.1477, 0.25], ["Pd", "4e", 0, 0.5496, 0.25], ["Pd", "4e", 0, 0.7485, 0.25], ["Pd", "4e", 0, 0.948, 0.25], ["Au", "4e", 0, 0.3507, 0.25]]}}, "values": {"formation_energy_eV_per_atom": -0.432, "energy_above_hull_meV_per_atom": 10, "cohesive_energy_eV_per_atom": 3.92, "band_gap_eV": 0.0, "states_at_fermi_level_per_eV_per_atom": 0.35, "unenhanced_sommerfeld_coefficient_mJ_per_K2_per_mol_of_atoms": 0.84, "density_g_per_cm3": 11.46, "volume_Å3_per_atom": 15.67, "magnetic_order": "none", "formation_energy_with_spin_orbit_eV_per_atom": -0.435, "band_gap_with_spin_orbit_eV": 0.0, "states_at_fermi_level_with_spin_orbit_per_eV_per_atom": 0.36, "dimensions_of_bonding": 3, "is_polar": false, "nearest_neighbours_Å": {"Mg–Pd": 2.77, "Pd–Au": 2.77}, "neighbours": {"Mg": "9 Pd at 2.77 to 2.84 Å and 3 Au (2 at 2.85 and 1 at 2.87 Å) [cuboctahedron]", "Pd1": "2 Mg at 2.78 Å, 7 Pd at 2.79 to 2.85 Å and 3 Au (2 at 2.79 and 1 at 2.82 Å) [cuboctahedron]", "Pd2": "4 Au (2 at 2.79 and 2 at 2.81 Å), 4 Mg (2 at 2.79 and 2 at 2.82 Å) and 4 Pd (1 at 2.82, 1 at 2.83 and 2 at 2.85 Å) [cuboctahedron]", "Pd3": "3 Mg (2 at 2.77 and 1 at 2.84 Å), 2 Au at 2.77 Å and 7 Pd at 2.80 to 2.85 Å [cuboctahedron]", "Au": "9 Pd at 2.77 to 2.82 Å and 3 Mg (2 at 2.85 and 1 at 2.87 Å) [cuboctahedron]"}, "lowest_mixture_of_other_formulas": [{"formula": "MgPd2Au", "space_group": "P4/mmm", "share_of_atoms": 0.533, "formation_energy_eV_per_atom": -0.541, "structure_is_from": "OQMD"}, {"formula": "MgPd7", "space_group": "Fm-3m", "share_of_atoms": 0.267, "formation_energy_eV_per_atom": -0.263, "structure_is_by_analogy": true}, {"formula": "MgPd3Au2", "space_group": "Cmmm", "share_of_atoms": 0.2, "formation_energy_eV_per_atom": -0.414, "structure_is_by_analogy": true}], "energy_above_that_mixture_meV_per_atom": 10}, "notes_on_the_results": {"notes": ["The relaxed crystal is itself among the listed phases, one from Alexandria.", "No lower state came from starting with parallel spins."]}, "run_times": {"relaxation_and_ground_state": ["The learned potential PET-MAD, first guess at the structure, which DFT may not use (10 atoms): 13 s on 4 vCPUs (AMD EPYC).", "r²SCAN single point, 5 runs (10 atoms): from 13 s (240 k-points, light settings) to 27 s (600 k-points) on 4 vCPUs, summing to 1.8 min.", "r²SCAN relaxation (10 atoms, 240 k-points, 5 steps): 32 s on 4 vCPUs (AMD EPYC).", "r²SCAN single point with band energies (10 atoms, 320 k-points, bands at 465 k-points): 3 s on one H100 GPU.", "r²SCAN single point with density of states (10 atoms, 135 k-points, 1,080-point k-mesh for the density of states): 16 s on 16 vCPUs (AMD EPYC).", "r²SCAN+SOC single point with density of states (10 atoms, 135 k-points, 1,080-point k-mesh for the density of states): 4 s on one H100 GPU.", "Together these used 14 vCPU-minutes and 7 s of an H100."]}}